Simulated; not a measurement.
{"formula": "LaAcInN3", "space_group": "P2_1/m", "property": "refractive index and optical absorption", "method": {"name": "r²SCAN by independent particles, moved to HSE06's gap, without excitons, local fields, phonons or spin–orbit coupling", "program": "dft", "known_error": "In our tests on 54 crystals with direct gaps over 1.2 eV, it missed the refractive index measured below the gap by 3% on average, while Abbe numbers were about a quarter too high, and absorption near the edge was often only half the measured."}, "notes": ["r²SCAN misplaces the f levels of La, so the transitions from or to them are unreliable.", "The onsets share the error of HSE06's gap. In our tests on 150 semiconductors to which it gave 1 to 4 eV, HSE06 missed the measured gap by 0.3 eV on average, and was up to about 1 eV too narrow in ionic ones.", "Coordinates of k are in the reciprocal axes of the conventional cell.", "The remaining notes are on the crystal's structure and ground state.", "The gap in r²SCAN is typically 20 to 30% too narrow, by our tests."], "caution": "Some of these results are doubtful; see the notes after them.", "structure": {"cell": {"a": 6.279, "b": 3.614, "c": 9.186, "beta": 96.15}, "sites": [["La", "2e", 0.2435, 0.25, 0.4537], ["In", "2e", 0.8153, 0.25, 0.8429], ["Ac", "2e", 0.6838, 0.25, 0.1819], ["N", "2e", 0.0343, 0.25, 0.6726], ["N", "2e", 0.2609, 0.25, 0.034], ["N", "2e", 0.5329, 0.25, 0.6603]], "relaxed_in": "r²SCAN", "starting_structure": "a calculated one from the Alexandria database"}, "values": {"refractive_index_at_long_wavelengths": 2.75, "electronic_permittivity": 7.58, "refractive_index_at_589_nm": 3.05, "refractive_index_at_589_nm_by_polarisation": {"at 37° from c": 2.95, "along b": 3.06, "at 31° from a": 3.12}, "birefringence_at_long_wavelengths": 0.119, "birefringence_at_589_nm": 0.172, "abbe_number": null, "onset_of_direct_absorption_at_1_per_μm_eV": 1.95, "onset_above_band_gap_eV": 0.2, "onset_of_direct_absorption_at_10_per_μm_eV": 2.88, "direct_absorption_at_589_nm_per_μm": 2.9, "efficiency_of_an_ideal_solar_cell_0.5_μm_thick_by_direct_absorption_percent": 21.3}, "ground_state": {"method": "r²SCAN", "program": "dft", "energy_above_hull_meV_per_atom": 0, "magnetic_order": "none"}, "notes_on_the_results": {"notes": ["Every transition is moved up by 0.52 eV, which makes the least direct gap 1.81 eV, as in HSE06. The band gap in HSE06 is 1.75 eV, and without phonons nothing is absorbed between the two.", "The transition across r²SCAN's least direct gap, at a point near k = (0.02, 0, −0.11), is weak: its Kane energy 2|p|²/m is 0.08 eV, as a mean over polarisations. The first transition at that point whose mean Kane energy is 1 eV or more lies 0.70 eV higher.", "Some polarisation reaches 1 per μm at 1.91 eV, and at 2.53 eV all of them do, a spread of 0.61 eV. The first polarisation lies along a and the last along c, 82° apart.", "Up to 9 eV, the mean ε₂, smoothed by 0.1 eV, has a peak of 9.9 at 5.5 eV.", "Light of 589 nm lies above the direct gap, so the index there is the real part of a complex one, which we haven't tested and which can change fast with the wavelength. The mean index rises by 0.1629 from 656 to 486 nm, for an Abbe number of 12.6, which doesn't count, since the crystal absorbs at or near those wavelengths.", "Sunlight (AM1.5G) offers 21.0 mA/cm² above the band gap of 1.75 eV, of which a film 500 nm thick on a mirror, with no reflection at its front, absorbs 16.0 by direct transitions. With only the radiative loss of a perfect absorber with that gap, a film's efficiency would be 21.3%."]}, "run_times": {"this_property": ["HSE06 single point with band energies (12 atoms, 72 k-points, bands at 5 k-points): 31 s on 16 vCPUs (Intel Xeon).", "r²SCAN single point with independent-particle optics, 2 runs (12 atoms, 80 k-points): 30 s (1 k-point for the optics, 65 empty bands) and 24 min (90 empty bands, k·p interpolation between the k-points) on 4 vCPUs (Intel Xeon).", "Together these used 1.8 vCPU-hours."]}}